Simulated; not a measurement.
{"formula": "Rh2ZrSi", "space_group": "Cmcm", "property": "electric field gradients and quadrupole couplings", "method": {"name": "r²SCAN", "program": "dft", "known_error": "In our tests on 74 crystals, 83 quadrupole couplings of various elements lay typically 10% from the measured ones, and within 25% four times in five, though small ones can be far off."}, "notes": ["The gradients are for atoms at rest. Vzz is the tensor's principal value of largest size. A coupling is the size of eQVzz/h, for the isotope's tabulated quadrupole moment Q (Stone, IAEA, INDC(NDS)-0833, 2021)."], "caution": "Some of these results are doubtful; see the notes after them.", "structure": {"cell": {"a": 3.603, "b": 9.824, "c": 6.933}, "sites": [["Rh", "8f", 0, 0.14, 0.0491], ["Zr", "4c", 0, 0.4439, 0.25], ["Si", "4c", 0, 0.7257, 0.25]], "relaxed_in": "r²SCAN", "starting_structure": "a calculated one from the Open Quantum Materials Database"}, "values": {"sites": {"Rh": {"Vzz_1e21_V_per_m2": 6.91, "asymmetry": 0.39}, "Zr": {"Vzz_1e21_V_per_m2": 3.8, "asymmetry": 0.8, "Vzz_axis": "along c", "isotope": "91Zr", "quadrupole_coupling_size_MHz": 16.2, "highest_NQR_line_MHz": 4.42}, "Si": {"Vzz_1e21_V_per_m2": 0.57, "asymmetry": 0.78}}}, "ground_state": {"method": "r²SCAN", "program": "dft", "energy_above_hull_meV_per_atom": 22, "magnetic_order": "none"}, "notes_on_the_results": {"notes": ["At Rh and Si, a coarser mesh of k-points may change the gradient by up to a quarter, or by 0.04 × 10²¹ V/m² where it is small.", "Where the asymmetry is near 1, Vzz's sign and axis say little."]}, "run_times": {"this_property": ["r²SCAN single point with electric field gradients, 2 runs (8 atoms): 11 s (1,728 k-points) and 16 s (3,456 k-points) on 16 vCPUs (AMD EPYC)."]}}